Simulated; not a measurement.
{"formula": "La2MnC4", "space_group": "Ibam", "property": "Bader charges", "method": {"name": "r²SCAN, with Bader's analysis of the density", "program": "our DFT code", "known_error": "In our tests on over 100 crystals, our DFT code's and VASP's mean charges of an element differed by 0.01 e in the median, and by about 0.3 e at most, in perchlorates, where our DFT code's match a calculation with all the electrons."}, "notes": ["A Bader charge is not an oxidation state: in a salt it's usually smaller, and in an alloy it also counts how the atoms share the space.", "Our own script averages the atoms' charges, and gives any maximum of the density on a bond between two like atoms of a non-metal or metalloid to those atoms.", "Electrons between the atoms, as in an electride, count as an atom's unless the density has a maximum there.", "The remaining notes are on the crystal's structure and ground state.", "r²SCAN can give a metal moments that are too large, or that the real one lacks, and can choose the wrong order."], "structure": {"cell": {"a": 7.779, "b": 10.439, "c": 5.432}, "sites": [["La", "8j", 0.1624, 0.3539, 0], ["Mn", "4a", 0, 0, 0.25], ["C", "8j", 0.1698, 0.0808, 0], ["C", "8j", 0.1644, 0.6179, 0]], "relaxed_in": "r²SCAN", "starting_structure": "a calculated one from the Open Quantum Materials Database"}, "values": {"mean_charges_e": {"La": 1.67, "Mn": 0.9, "C": -1.06}, "mean_basin_volumes_Å3": {"La": 21.0, "Mn": 12.6, "C": 13.9}}, "ground_state": {"method": "r²SCAN", "program": "our DFT code", "energy_above_hull_meV_per_atom": 66, "magnetic_order": "antiferromagnetic"}, "run_times": {"this_property": ["Our DFT code, r²SCAN single point with Bader charges (14 atoms, 540 k-points, spin-polarised): 84 s on 16 vCPUs (Intel Xeon)."]}}